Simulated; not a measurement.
{"formula": "Ag2NiFeF7", "space_group": "Imma", "property": "dielectric response", "method": {"name": "r²SCAN+U (U = 2.4 eV on Ni and 2.5 eV on Fe) finite displacements for the vibrations and the Born charges, by forces and Berry phases, and HSE06 perturbation theory for the electronic permittivity, at 0 K, in its magnetic order", "program": "dft", "known_error": "In our tests of this method on magnetic insulators in which HSE06 gave a value, most of them with a U, the electronic permittivity was typically 5% from the measured one (12 crystals, whose mean errors reached 10%), and the static one typically 7% (15, many measured at room temperature, whose mean errors reached 21%)."}, "notes": ["Perturbation theory here doesn't take r²SCAN with spin, so the electronic permittivity is HSE06's, on the same structure.", "The indices and the reflectance, at normal incidence, hold well below the gap and above the vibrations, and the polarisability is by Clausius and Mossotti's relation. A single permittivity is a mean over directions, and the single index and the reflectance follow from the mean electronic permittivity. The principal indices are listed lowest first, and the birefringence is their spread.", "Tensors have x along a and y in the plane of a and b, and a Born tensor is that of the atom at its site's listed position, with a row for each direction of the field. An element's sites are numbered in the structure's order.", "The listed frequencies are harmonic, at Γ and transverse, with each degenerate set given once. Stability away from Γ wasn't calculated.", "The remaining notes are on the crystal's structure and ground state.", "In our tests on five chlorides and bromides, the gap in r²SCAN with a U was up to 1.5 eV too narrow. We have tested no fluoride, whose gap may be several eV too narrow.", "r²SCAN+U can choose the wrong magnetic order, or give one to a crystal that really has none."], "caution": "Some of these results are doubtful; see the notes after them.", "structure": {"cell": {"a": 7.43, "b": 10.344, "c": 7.557}, "sites": [["Ag", "4a", 0, 0, 0], ["Ag", "4c", 0.25, 0.25, 0.25], ["Ni", "4b", 0, 0, 0.5], ["Fe", "4d", 0.25, 0.25, 0.75], ["F", "4e", 0, 0.25, 0.8381], ["F", "8h", 0, 0.0964, 0.272], ["F", "16j", 0.1968, 0.1198, 0.5771]], "relaxed_in": "r²SCAN+U (U = 2.4 eV on Ni and 2.5 eV on Fe)", "starting_structure": "a calculated one from the Materials Project"}, "values": {"static_permittivity": 8.2, "electronic_permittivity": 2.7, "ionic_permittivity": 5.5, "refractive_index": 1.64, "principal_refractive_indices": [1.624, 1.649, 1.653], "birefringence": 0.029, "reflectance_below_the_gap": 0.059, "electronic_polarisability_Å3_per_formula_unit": 12.5, "static_permittivity_tensor": [[7.88, 0, 0], [0, 7.8, 0], [0, 0, 8.91]], "electronic_permittivity_tensor": [[2.64, 0, 0], [0, 2.73, 0], [0, 0, 2.72]], "born_charges_e": [{"site": "Ag1", "mean": 1.35, "tensor": [[1.29, 0, 0], [0, 1.26, 0.17], [0, 0.15, 1.49]]}, {"site": "Ag2", "mean": 1.35, "tensor": [[1.51, 0, -0.12], [0, 1.39, 0], [-0.14, 0, 1.15]]}, {"site": "Ni", "mean": 2.23, "tensor": [[2.19, 0, 0], [0, 2.3, -0.12], [0, -0.03, 2.2]]}, {"site": "Fe", "mean": 3.67, "tensor": [[3.59, 0, -0.1], [0, 3.7, 0], [0.17, 0, 3.72]]}, {"site": "F1", "mean": -1.31, "tensor": [[-2.23, 0, 0], [0, -0.87, 0], [0, 0, -0.84]]}, {"site": "F2", "mean": -1.16, "tensor": [[-1.0, 0, 0], [0, -1.14, 0.09], [0, 0.09, -1.35]]}, {"site": "F3", "mean": -1.24, "tensor": [[-1.09, -0.27, -0.16], [-0.3, -1.37, -0.52], [-0.19, -0.53, -1.26]]}], "infrared_active_frequencies_cm-1": [41, 47, 56, 61, 63, 66, 73, 83, 95, 107, 127, 144, 151, 162, 165, 183, 188, 216, 217, 224, 247, 263, 271, 289, 332, 337, 339, 379, 392, 397, 457, 501, 506, 525], "permittivity_that_each_adds": [0.01, 0.41, 0.11, 0.47, 0.09, 0.05, 0.15, 0.4, 0.13, 0.13, 0.03, 0.08, 0.25, 0.02, 0.51, 0.37, 0.02, 0.45, 0.11, 0.04, 0.0, 0.01, 0.37, 0.03, 0.0, 0.0, 0.29, 0.13, 0.01, 0.16, 0.16, 0.27, 0.19, 0.02], "other_optical_frequencies_cm-1": [34, 56, 57, 94, 122, 138, 154, 161, 183, 185, 192, 195, 204, 204, 206, 222, 278, 285, 292, 295, 337, 342, 372, 411, 421, 509, 519, 564, 575], "highest_polar_longitudinal_frequency_cm-1": 585}, "ground_state": {"method": "r²SCAN+U", "program": "dft", "energy_above_hull_meV_per_atom": 9, "magnetic_order": "ferrimagnetic"}, "notes_on_the_results": {"notes": ["Of the 5.50 that the ions add to the mean permittivity, 0.51 comes from the vibration at 165 cm⁻¹ (kinetic energy 42% F, 37% Fe and 18% Ni), 0.47 from that at 61 cm⁻¹ (88% Ag) and 0.45 from that at 216 cm⁻¹ (67% F and 19% Fe). The lowest vibration that adds 0.1 or more is at 47 cm⁻¹ (91% Ag), and adds 0.41. The polar vibrations' mean frequency, weighted by what each adds and taken over inverse squares, is 98 cm⁻¹.", "The lowest optical vibration's kinetic energy is 100% F, and the highest one's 100% F.", "Where the gap without exact exchange is narrow or closed, as it is here, HSE06's electronic permittivity can be far off.", "The structure's symmetry forbids piezoelectricity.", "For comparison, the crystal was relaxed again and calculated wholly in PBEsol, with a U of 3.5 eV on Fe and 6.2 eV on Ni. Its volume there is 0.4% smaller. Its gap on the k-mesh is then 0.76 eV. That gives a mean electronic permittivity of 3.52 and a static one of 9.91, with the lowest vibration at 14 cm⁻¹. That relaxation, and any run in PBEsol with phonons or Berry phases, count in this record's times, but not in its values.", "The remaining notes are on the crystal's structure and ground state.", "A non-collinear magnetic order, of which none was calculated, is likely to be lower."]}, "run_times": {"this_property": ["r²SCAN+U finite-difference Γ-point phonons with their ground state (22 atoms, 72 k-points, spin-polarised): 8.6 min on 16 vCPUs (Intel Xeon).", "r²SCAN+U single point with Berry-phase polarisation, 22 runs (22 atoms, 5×5×5 k-mesh, spin-polarised): 11 s to 1.7 min each on 16 vCPUs, summing to 20 min.", "HSE06 single point (22 atoms, 3×3×3 k-mesh, spin-polarised): 61 s on 16 vCPUs (Intel Xeon).", "HSE06 DFPT permittivity and Born charges with their ground state (22 atoms, 3×3×3 k-mesh, further k-points of its own for the field's response, spin-polarised): 6.0 min on 32 vCPUs (Intel Xeon).", "PBEsol+U single point, 2 runs (22 atoms, spin-polarised): 17 s (3×3×3 k-mesh) and 53 s (5×5×5 k-mesh) on 4 vCPUs (Intel Xeon).", "PBEsol+U single point (22 atoms, 128 k-points, spin-polarised): 20 s on 16 vCPUs (Intel Xeon).", "PBEsol+U relaxation (22 atoms, 4×4×4 k-mesh, spin-polarised, 5 steps): 9 s on 16 vCPUs (AMD EPYC).", "PBEsol+U single point with band energies, 2 runs (22 atoms, 5×5×5 k-mesh, spin-polarised): 12 s (bands at 20 k-points) and 17 s (bands at 92 k-points) on 16 vCPUs.", "PBEsol+U DFPT Γ-point phonons, permittivity and Born charges with their ground state (22 atoms, 5×5×5 k-mesh, further k-points of its own for the field's response, spin-polarised): 2.5 min on 16 vCPUs (AMD EPYC).", "Together these used 12 vCPU-hours."]}}